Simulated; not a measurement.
{"formula": "SrGa2Se2S2", "space_group": "Cccm", "property": "lattice thermal conductivity", "of": {"temperature_K": 300}, "method": {"name": "the phonons' Boltzmann equation with three-phonon, four-phonon and isotope scattering, and wave-like tunnelling between branches, on forces from r²SCAN+rVV10", "program": "The DFT code, phono3py 4.13 and FourPhonon 1.3, with our own scripts for the force constants", "known_error": "In our test of r²SCAN near 300 K on 44 crystals that are bonded in three dimensions, it lay typically 13% above single crystals' measured values and 50% above polycrystals', and one in ten was off by a factor of 2."}, "notes": ["Se and S are ordered here on sites with like surroundings, over which a real sample may mix them at random. The conductivity is the ordered model's. Scattering by disorder is left out, so the disordered alloy's may be several times lower, above all where it mixes unlike masses.", "The conductivity is a mean over directions, for the perfect lattice as it is at 0 K, whether or not that survives to this temperature.", "The force constants were fitted to the forces in 100 randomly displaced supercells, with Born charges found by perturbation theory with r²SCAN.", "The strongest bonds set the cubic forces' share, which says little of a loosely held atom.", "The carriers' medians are weighted by the heat that each mode carries, and that of the free path needn't be the product of the other two. These medians follow whichever modes still carry the heat, so more scattering can raise them.", "The carriers' speed along a direction is only its part that way, and the figures that name no direction are of the mean.", "Branches are counted from the lowest at each wavevector.", "The phonons' mesh has 550 wavevectors, and a listed mode's share of the heat is that of all its equivalent wavevectors together. The modes nearest Γ also stand for the longer waves that the mesh misses, so their shares, and those of the lowest frequencies, depend on the mesh.", "Tunnelling between branches is in the conductivity, and is left out of the shares of the heat and of the medians.", "Wavevectors q are in the reciprocal axes of the conventional cell.", "The remaining notes are on the crystal's structure and ground state.", "The gap in r²SCAN+rVV10 is typically 20 to 30% too narrow, by our tests."], "structure": {"cell": {"a": 6.145, "b": 10.638, "c": 10.711}, "sites": [["Sr", "4a", 0, 0, 0.25], ["Ga", "8l", 0.0061, 0.2637, 0], ["Se", "8k", 0.25, 0.25, 0.3296], ["S", "8l", 0.2292, 0.0873, 0]], "relaxed_in": "r²SCAN+rVV10", "starting_structure": "a calculated one, made by putting other elements into a structure from the Materials Project or the Crystallography Open Database and relaxing it with the learned potential PET-OMat"}, "values": {"conductivity_W_per_m_K": 3.1, "conductivity_by_axis_W_per_m_K": {"a": 4.7, "b": 2.4, "c": 2.3}, "isotopically_pure_conductivity_W_per_m_K": 3.2, "conductivity_in_100_nm_grains_W_per_m_K": 2.1, "conductivity_by_axis_within_one_100_nm_grain_W_per_m_K": {"a": 3.2, "b": 1.6, "c": 1.5}, "frequency_below_which_heat_is_carried_in_100_nm_grains_cm-1": {"50%": 53, "90%": 164}, "percent_of_heat_by_the_lowest_three_branches_in_100_nm_grains": 52, "lattice_thermal_diffusivity_mm2_per_s": 2.0, "isochoric_heat_capacity_MJ_per_m3_K": 1.54, "heat_carriers": {"median_free_path_nm": 32, "median_speed_km_per_s": 2.1, "median_lifetime_ps": 15, "percent_of_heat_capacity_that_carries_half_the_heat": 1.2}, "heat_carriers_along_the_best_direction": {"median_speed_km_per_s": 1.6, "median_lifetime_ps": 11, "percent_of_heat_capacity_that_carries_half_the_heat": 1.1}, "heat_carriers_along_the_worst_direction": {"median_speed_km_per_s": 1.6, "median_lifetime_ps": 18, "percent_of_heat_capacity_that_carries_half_the_heat": 0.38}, "frequency_below_which_heat_is_carried_cm-1": {"50%": 41, "90%": 135}, "percent_of_heat_by_frequency_cm-1": {"0 to 25": 21, "25 to 50": 38, "50 to 75": 18, "75 to 100": 9, "100 to 125": 3, "125 to 150": 3, "150 to 175": 3, "175 to 200": 0, "200 to 225": 1, "over 225": 5}, "percent_of_heat_by_branch": {"1": 18, "2": 25, "3": 22, "4": 4, "5": 5, "6": 1, "7 to 42": 25}, "modes_that_carry_the_most_heat": [{"branch": 3, "at": "q = (1/11, 0, 0)", "equivalent_wavevectors": 2, "frequency_cm-1": 25, "speed_km_per_s": 5.0, "lifetime_ps": 98, "percent_of_heat": 5.0}, {"branch": 3, "at": "q = (1/11, 0, 1/5)", "equivalent_wavevectors": 4, "frequency_cm-1": 33, "speed_km_per_s": 4.1, "lifetime_ps": 33, "percent_of_heat": 2.5}, {"branch": 2, "at": "q = (1/11, 0, 1/5)", "equivalent_wavevectors": 4, "frequency_cm-1": 21, "speed_km_per_s": 2.5, "lifetime_ps": 84, "percent_of_heat": 2.5}, {"branch": 2, "at": "q = (1/11, 1/5, 0)", "equivalent_wavevectors": 4, "frequency_cm-1": 21, "speed_km_per_s": 2.5, "lifetime_ps": 75, "percent_of_heat": 2.2}, {"branch": 3, "at": "q = (0, 0, 1/5)", "equivalent_wavevectors": 2, "frequency_cm-1": 24, "speed_km_per_s": 3.8, "lifetime_ps": 51, "percent_of_heat": 2.1}, {"branch": 2, "at": "q = (1/11, 1/5, 1/5)", "equivalent_wavevectors": 8, "frequency_cm-1": 26, "speed_km_per_s": 2.4, "lifetime_ps": 43, "percent_of_heat": 2.0}, {"branch": 3, "at": "q = (1/11, 1/5, 1/5)", "equivalent_wavevectors": 8, "frequency_cm-1": 39, "speed_km_per_s": 3.8, "lifetime_ps": 16, "percent_of_heat": 1.9}, {"branch": 3, "at": "q = (1/11, 1/5, 0)", "equivalent_wavevectors": 4, "frequency_cm-1": 33, "speed_km_per_s": 4.2, "lifetime_ps": 22, "percent_of_heat": 1.8}], "heat_capacity_weighted_anharmonic_linewidth_percent_of_frequency": 1.7, "cubic_forces_at_classical_thermal_displacements_percent_of_harmonic": 18, "four_phonon_percent_of_heat_carrying_phonons_scattering": 7, "tunnelling_percent_of_conductivity": 4}, "ground_state": {"method": "r²SCAN+rVV10", "program": "dft", "energy_above_hull_meV_per_atom": 15, "magnetic_order": "none"}, "notes_on_the_results": {"notes": ["The conductivity would be 8% higher without four-phonon scattering, and unchanged in the relaxation-time approximation.", "Our own correction for the longest sound waves, which phono3py's mesh samples poorly, gives 12% of the conductivity.", "The grains' walls are taken to scatter every phonon. The conductivity in grains includes 0.12 W/(m K) of tunnelling, which was calculated again with the walls' scattering added to the modes' widths. The values by axis within one grain include tunnelling.", "Tunnelling isn't calculated again for the mean values without four-phonon scattering and with one isotope of each element, but is held at 0.12 W/(m K).", "By the fitted force constants, the lowest optical mode at Γ is 54 cm⁻¹, with 69% of its kinetic energy on Sr and 27% on Se; and the lowest mode of the waves that double the cell, at q = (0, 0, 1/2), is 31 cm⁻¹, moving the atoms mostly along b, with 37% of its kinetic energy on Se, 29% on Ga, 21% on Sr and 14% on S. Under 40 cm⁻¹ the fit can be off by tens of cm⁻¹, and can hide a weak instability. A mode can be low because its atoms are heavy, so these shares needn't show which atom is held most loosely.", "A separate calculation of its harmonic spectrum, by frozen waves, found no imaginary mode at its own wavevectors."]}, "run_times": {"this_property": ["Drawing of randomly displaced supercells: 2 s on 4 vCPUs (AMD EPYC).", "r²SCAN+rVV10 single point, 104 runs: from 9 s (42 atoms, 6 k-points) to 38 s (70 atoms, 12 k-points) on 16 vCPUs (AMD EPYC), summing to 30 min.", "r²SCAN DFPT permittivity and Born charges with their ground state (14 atoms, 48 k-points, further k-points of its own for the field's response): 36 s on 16 vCPUs (AMD EPYC).", "phono3py and FourPhonon, phonon Boltzmann transport with three-phonon scattering and randomly sampled four-phonon processes, after a fit of force constants to given forces (14 atoms, 550 three-phonon q-points): 9.5 min on 16 vCPUs (AMD EPYC).", "Together these used 11 vCPU-hours."]}}